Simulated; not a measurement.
{"formula": "GaAl7N8", "space_group": "Cm", "property": "a dopant's or impurity's charge states, levels and formation energy", "of": {"defect": "B on Al's site", "site": ["Al", "4b", 0.2511, 0.2502, 0.5008]}, "series": ["Guests on Al's site in GaAl7N8 (Cm)", "B on Al's site in different crystals"], "results": {"r²SCAN": {"method": {"name": "r²SCAN supercell at one k-point, searched from several starting structures in PBEsol, corrected for its size, and set against HSE06's band edges, with the energies of the states that are stable or nearly so from a larger supercell of 128 atoms", "program": "VASP 6.6.1 for the supercells and the alignment of the band edges, and our DFT code for the host's permittivities, gap in HSE06 and competing phases, with our own scripts for the search, the relaxations and the size correction", "known_error": "As it's run here, against 16 measured levels of s and p elements on a site (12 in Si or Ge), this method was 0.09 eV off on average, or 7% of the gap (34% at worst), where guessing mid-gap is 31% off. That passed our mark. It gave no value for 2 more. The tests of the method as it's run here weren't blind: the calculation, and our rules for which values count, were refined after results on those cases had been seen, though nothing was fitted to them. Localised holes have come out as much as 0.8 eV too deep, which for Zn in Ga₂O₃ was 108% of the measured depth. Formation energies were checked only for 8 interstitial 3d metals in Si, and were 0.43 eV (16%) from measured ones on average, and mostly too low.", "formation_energies": "They are VASP's, all shifted by under 0.01 eV, which is our DFT code's difference from it on single points at a charge of 0, each with its own elements. That is because VASP's PAW files here are lighter."}, "values": {"host_band_gap_in_HSE06_eV": 5.23, "stable_charges": [1, 0], "further_charges_may_be_stable": true, "transition_levels": [{"charges": "+1/0", "rests_on": "the carrier's orbital in the distorted cell without it, which avoids self-interaction", "above_valence_band_eV": 0.83, "below_conduction_band_eV": 4.4, "kind": "hole localised at the defect"}], "formation_energy_with_fermi_level_at_valence_band_top_eV": {"+1": 1.19, "0": 2.02, "-1": 7.9}, "formation_energy_with_fermi_level_in_mid_gap_eV": 2.02, "growth_for_these_energies": {"favours_the_defect": "most", "chemical_potentials_from_elements_at_0_K_eV": {"B": -1.45, "Al": -1.96}, "in_equilibrium_with": ["solid BN from the Materials Project", "solid AlN from the Materials Project"]}, "unpaired_electrons": {"+1": 1, "0": 0}, "capture_of_a_carrier": {"charge_before": 1, "captures": "electron", "zero_phonon_line_eV": 4.4, "relaxation_energy_eV": 1.26, "mean_phonon_energy_meV": 61, "huang_rhys_factor": 20.8, "classical_barrier_to_nonradiative_capture_eV": 1.96, "emission_peak_if_radiative_eV": 3.14, "emission_width_at_300_K_eV": 0.72}}, "bader_charges": {"method": "Bader's partition of r²SCAN's density in our DFT code, on VASP's structures and spins, in units of e. They are usually much smaller than formal charges.", "by_the_cell's_charge": {"0": {"guest": 2.2, "atom_that_it_replaces": 2.5, "nearest_neighbours": [{"element": "N", "count": 4, "mean_charge": -2.3, "in_the_perfect_crystal": -2.39}]}}}, "second_code": {"method": "Our DFT code repeated the stable states in r²SCAN as single points on VASP's structures and spins, with its own PAW files and its own energies of the elements. It then searched each for a lower electronic state, with the spin free and the atoms held. The structures, the band edges, any change in a larger supercell and any hydrogen-like estimate are taken from the first calculation, so those aren't checked. For a localised carrier only the closed shell at its structure was repeated, since its energy is taken from that.", "levels_above_valence_band": {"(+1/0)": {"VASP_eV": 0.83, "dft_eV": 0.84, "difference_as_percent_of_the_gap": 0.2}}, "formation_energy_from_the_elements_in_mid_gap": {"VASP_eV": 2.53, "dft_eV": 2.53, "difference_as_percent": 0.1}, "search_by_charge": {"0": "It found no state more than 0.05 eV lower."}}}, "HSE06": {"method": {"name": "HSE06 supercell at one k-point, with the atoms relaxed from where r²SCAN left them after a search in PBEsol, and corrected for its size, with r²SCAN's changes of energy in a larger supercell of 128 atoms", "program": "Our DFT code, after the semilocal runs in VASP 6.6.1, with our own scripts for the search, the relaxations and the size correction", "known_error": "As it's run here, against 18 measured levels of s and p elements on a site (13 in Si or Ge), this method was 0.08 eV off on average, or 9% of the gap (36% at worst), and mostly too high, where guessing mid-gap is 32% off. That passed our mark. The tests of the method as it's run here weren't blind: the calculation, and our rules for which values count, were refined after results on those cases had been seen, though nothing was fitted to them. It usually binds a localised hole less deeply than the study in r²SCAN does."}, "values": {"host_band_gap_eV": 5.23, "stable_charges": [1, 0], "transition_levels": [{"charges": "+1/0", "above_valence_band_eV": 0.51, "below_conduction_band_eV": 4.72}], "capture_of_a_carrier": {"charge_before": 1, "captures": "electron", "zero_phonon_line_eV": 4.72, "relaxation_energy_eV": 1.37, "mean_phonon_energy_meV": 60, "huang_rhys_factor": 23.0, "classical_barrier_to_nonradiative_capture_eV": 2.05, "emission_peak_if_radiative_eV": 3.35, "emission_width_at_300_K_eV": 0.74}}}, "DD-RSH-CAM": {"method": {"name": "DD-RSH-CAM supercell at one k-point, with the atoms relaxed from where r²SCAN left them after a search in PBEsol, and corrected for its size, with r²SCAN's changes of energy in a larger supercell of 128 atoms", "program": "Our DFT code, after the semilocal runs in VASP 6.6.1, with our own scripts for the search, the relaxations and the size correction", "known_error": "As it's run here, against 16 measured levels of s and p elements on a site (13 in Si or Ge), this method was 0.10 eV off on average, or 10% of the gap (42% at worst), and mostly too high, where guessing mid-gap is 31% off. That passed our mark. It gave no value for 2 more. The tests of the method as it's run here weren't blind: the calculation, and our rules for which values count, were refined after results on those cases had been seen, though nothing was fitted to them. Localised holes have come out over 1 eV too deep, which for Li in MgO is over 150% of the measured depth."}, "values": {"host_band_gap_eV": 5.99, "stable_charges": [1, 0], "transition_levels": [{"charges": "+1/0", "above_valence_band_eV": 1.32, "below_conduction_band_eV": 4.67}], "capture_of_a_carrier": {"charge_before": 1, "captures": "electron", "zero_phonon_line_eV": 4.67, "relaxation_energy_eV": 1.3, "mean_phonon_energy_meV": 63, "huang_rhys_factor": 20.6, "classical_barrier_to_nonradiative_capture_eV": 2.19, "emission_peak_if_radiative_eV": 3.37, "emission_width_at_300_K_eV": 0.73}}}}, "agreement": "The functionals r²SCAN, HSE06 and DD-RSH-CAM agree that this defect can turn positive (a donor level), and that it is stable at a charge of +1 and 0. A level counts here however deep it is, and needn't dope the crystal. Further charges may be stable in r²SCAN. The one level that can be compared is (+1/0): r²SCAN, HSE06 and DD-RSH-CAM put it 16%, 10% and 22% of the way up their gaps, and differ by 12% of the gap. These results aren't independent: the hybrids start from r²SCAN's structures and spins, or from each other's, and try no other charge, and r²SCAN takes HSE06's band edges.", "formation_energy_from_the_elements_in_mid_gap": {"about": "The guest comes from its element at 0 K, and any atom that it replaces returns to its own, so no compound limits their chemical potentials. The Fermi level is in the middle of HSE06's gap, and each method has its own lowest charge there. The elements have r²SCAN's structures and magnetic orders in each method, but for weak moments and moves worth under 0.05 eV, and any change that r²SCAN found in a larger supercell is added in each. Unless it's noted otherwise, the r²SCAN and rev-vdW-DF2 values are VASP's, shifted by our DFT code's difference from it on single points in r²SCAN. The HSE06 value comes from the same code and supercells as its levels, with no dispersion forces. The rev-vdW-DF2 value comes from single points in VASP on r²SCAN's structures and spins, at each charge within 0.5 eV of the lowest in r²SCAN. HSE06's and rev-vdW-DF2's formation energies haven't been checked against measurements.", "r²SCAN": {"program": "VASP, shifted towards our DFT code", "charge": 0, "energy_eV": 2.53}, "HSE06": {"program": "our DFT code", "charge": 0, "energy_eV": 2.42, "by_charge_with_fermi_level_at_valence_band_top_eV": {"+1": 1.92, "0": 2.42}}, "rev-vdW-DF2": {"program": "VASP, shifted towards our DFT code", "charge": 0, "energy_eV": 2.06}, "agreement": {"on_the_sign": "they agree", "spread_eV": 0.47, "spread_as_percent_of_the_mean_size": 20}}, "explaining_quantities": {"about": "These are for the first supercell, and the charges that came out stable, except those whose energy is only an estimate. Each functional relaxes from the last one's structure, and stops once it's predicted to gain under 8 meV more (16 in r²SCAN, after its first step), so distances may be a few hundredths of an Å off its own minimum, or still the last one's. One k-point can split bonds that should be equal, by as much as 6% for a soft centre in a narrow gap, and so a splitting of that size doesn't show a real distortion. A guest's move off its site may be false too. Orbitals are Kohn–Sham ones at the supercell's one k-point, which misses the band edges, and count from that functional's own valence-band top with no correction for the cell's charge, so they aren't transition levels. The nearest atoms needn't all be bonded.", "host_band_edges_on_r²SCAN's_structure_with_the_mean_potentials_aligned": {"r²SCAN": {"valence_band_top_eV": 0.0, "conduction_band_bottom_eV": 4.48}, "HSE06": {"valence_band_top_eV": -0.63, "conduction_band_bottom_eV": 4.59}}, "host_static_permittivity_in_r²SCAN_principal_values": [8.0, 8.0, 9.3], "r²SCAN": {"moments_and_shares": "within VASP's atomic spheres", "nearest_atoms_of_the_replaced_atom_Å": {"N": [1.88, 1.88, 1.89, 1.9]}, "by_charge": {"+1": {"nearest_atoms_Å": {"N": [1.52, 1.52, 1.53, 2.71]}, "guest_off_its_site_Å": 0.54, "largest_move_of_a_host_atom_Å": 0.28, "percent_of_the_trapped_carrier_on_the_guest": 1}, "0": {"no_atom_moved_in_this_functional": true, "nearest_atoms_Å": {"N": [1.65, 1.65, 1.66, 1.68]}, "guest_off_its_site_Å": 0.03, "largest_move_of_a_host_atom_Å": 0.23, "the_cell's_moment_μB": 0, "highest_filled_orbital": {"eV": -0.02, "percent_on_the_guest": 0}, "lowest_empty_orbital": {"eV": 5.36, "percent_on_the_guest": 1}}}}, "HSE06": {"moments_and_shares": "Hirshfeld's and Voronoi's, in our DFT code", "nearest_atoms_of_the_replaced_atom_Å": {"N": [1.88, 1.88, 1.89, 1.9]}, "by_charge": {"+1": {"nearest_atoms_Å": {"N": [1.52, 1.52, 1.53, 2.71]}, "guest_off_its_site_Å": 0.51, "largest_move_of_a_host_atom_Å": 0.3, "the_cell's_moment_μB": 1, "moment_on_the_guest_μB": 0.01, "highest_filled_orbital": {"eV": -0.19, "percent_on_the_guest": 0}, "lowest_empty_orbital": {"eV": 2.14, "percent_on_the_guest": 3}}, "0": {"nearest_atoms_Å": {"N": [1.65, 1.66, 1.66, 1.69]}, "guest_off_its_site_Å": 0.03, "largest_move_of_a_host_atom_Å": 0.23, "the_cell's_moment_μB": 0, "highest_filled_orbital": {"eV": -0.03, "percent_on_the_guest": 1}, "lowest_empty_orbital": {"eV": 6.15, "percent_on_the_guest": 1}}}}, "DD-RSH-CAM": {"moments_and_shares": "Hirshfeld's and Voronoi's, in our DFT code", "nearest_atoms_of_the_replaced_atom_Å": {"N": [1.88, 1.88, 1.89, 1.9]}, "by_charge": {"+1": {"nearest_atoms_Å": {"N": [1.52, 1.52, 1.53], "Al": [2.72]}, "guest_off_its_site_Å": 0.53, "largest_move_of_a_host_atom_Å": 0.31, "the_cell's_moment_μB": 1, "moment_on_the_guest_μB": 0.01, "highest_filled_orbital": {"eV": -0.21, "percent_on_the_guest": 0}, "lowest_empty_orbital": {"eV": 3.43, "percent_on_the_guest": 3}}, "0": {"nearest_atoms_Å": {"N": [1.65, 1.66, 1.66, 1.69]}, "guest_off_its_site_Å": 0.02, "largest_move_of_a_host_atom_Å": 0.23, "the_cell's_moment_μB": 0, "highest_filled_orbital": {"eV": -0.03, "percent_on_the_guest": 1}, "lowest_empty_orbital": {"eV": 7.0, "percent_on_the_guest": 1}}}}}, "structure": {"host": {"relaxed_in": "r²SCAN", "relaxed_by": "our DFT code", "cell": {"a": 10.019, "b": 6.231, "c": 7.364, "beta": 132.87}, "sites": [["Ga", "2a", 0, 0, 0], ["Al", "2a", 0.0854, 0, 0.6667], ["Al", "2a", 0.5012, 0, 0.0005], ["Al", "2a", 0.5827, 0, 0.666], ["Al", "4b", 0.2511, 0.2502, 0.5008], ["Al", "4b", 0.3348, 0.2494, 0.1681], ["N", "2a", 0.3109, 0, 0.0007], ["N", "2a", 0.3929, 0, 0.6667], ["N", "2a", 0.8052, 0, 1], ["N", "2a", 0.8928, 0, 0.6602], ["N", "4b", 0.0613, 0.2506, 0.5008], ["N", "4b", 0.1471, 0.2548, 0.1709]], "starting_structure": "an ordered model of a disordered alloy, made by putting other elements into a structure from the Materials Project or the Crystallography Open Database and relaxing it with the learned potential PET-OMat"}, "defect_in_r²SCAN": {"supercell_vectors_Å": [[-5.009, -6.231, -5.396], [5.009, -6.231, 5.396], [-5.01, -6.231, 5.398]], "the_16_nearest_atoms_from_the_guest_by_charge_Å": {"+1": [["N", 0.7, 0.96, 0.94], ["N", 0.69, -0.34, -1.31], ["N", -1.47, -0.36, 0.21], ["N", 0.86, -2.23, 1.28], ["Al", 0.17, 2.7, 0.22], ["Al", 0.17, 1.17, -2.45], ["Al", -2.29, -0.43, -1.57], ["Al", -2.3, 1.15, 1.15], ["Al", 2.65, -0.43, -1.49], ["Al", 2.67, 1.08, 1.11], ["Ga", 0.15, 1.07, 2.9], ["Ga", 0.15, -1.97, -2.38], ["Al", -2.21, -1.97, 1.12], ["N", 0.8, 2.67, -1.54], ["N", -1.72, 1.14, -2.45], ["N", -1.72, 2.7, 0.26]], "0": [["N", 0.56, 0.02, -1.55], ["N", 0.57, 1.36, 0.75], ["N", -1.66, 0.0, 0.01], ["N", 0.54, -1.38, 0.79], ["Al", -2.4, -1.55, 0.89], ["Al", -2.42, -0.01, -1.77], ["Al", -2.43, 1.53, 0.88], ["Al", 2.49, -0.01, -1.74], ["Al", 2.48, -1.53, 0.87], ["Al", 0.02, 1.53, -2.63], ["Ga", 0.02, 1.51, 2.65], ["Al", 2.5, 1.51, 0.87], ["Ga", 0.02, -1.54, -2.63], ["Al", 0.02, 3.05, -0.01], ["Al", 0.02, -1.52, 2.66], ["Al", 0.02, -3.08, -0.01]]}}}, "notes": {"on all the methods": ["Charges from +2 to −2 were calculated, in a supercell of 64 atoms whose images lie 9.6 Å apart. There, at one mean-value k-point, away from Γ, VASP relaxed 102 defect structures with PBEsol, and then, with r²SCAN, the best at each charge that the defect held. A relaxation stops, often at its first step in the second functional, once it is predicted to gain under 4 meV more in the first or 8 meV in the second (16 after its first step), and that gain is counted. One that runs out of steps may have up to 50 meV left. The size correction (after Kumagai and Oba) uses a static permittivity of 8.0 to 9.3 by axis. Of the structures in PBEsol, 16 began from random distortions on the reported site, at charges of +2 and 0, and eleven of these came to no usable end. Where PBEsol left other forms near the best there, the lowest few were relaxed in r²SCAN too. Last, one in PBEsol began from the best structure of a nearby charge. That stage found no clearly lower state that is counted. Each of three sites of Al had its own search through the charges. The numbers here are for the site Al4, on which the defect costs least in r²SCAN, to within 0.1 eV, in mid-gap. Of the five sites that Al has, only three were calculated.", "The levels on the other sites are only for information, and are from r²SCAN's energies in the first supercell, counted from HSE06's valence-band top. On Al5 it costs 0.06 eV more in mid-gap, and has (+1/0) at 0.20 eV. On Al3 it costs 0.13 eV more in mid-gap, and has (+1/0) at 0.21 eV.", "An electron that might trap itself beside it wasn't sought.", "Only the nearest neighbours are listed, so longer bonds may be left out.", "An element's sites are numbered in the order in which the structure lists them.", "Every value leaves out spin–orbit coupling, which in r²SCAN hardly changes the host's gap.", "The host was relaxed with its symmetry kept. On a coarser k-mesh that both codes took, VASP's gap with the supercell's PAW files differs from our DFT code's in HSE06 by −0.008 eV (−0.2%), and in DD-RSH-CAM by −0.045 eV (−0.7%). The conduction-band bottom is set by our DFT code's gap, so depths below it from VASP's cells would change by as much against VASP's own.", "DD-RSH-CAM's share of exact exchange comes from the electronic permittivity in r²SCAN, and wasn't made self-consistent. Fitted to the screening in the random-phase approximation on r²SCAN's bands, its inverse range is 1.44 Å⁻¹.", "The search can still miss a lower structure. In 91 settled defects of a random sample, twelve further random starting structures at each charge that they held lowered the least energy at some Fermi level by over 0.1 eV in 11, in r²SCAN's first supercell. The median of those falls was 0.4 eV (17% of the gap), and the largest 1.9 eV. Counting unstable charges too, 27 of 424 states fell by over 0.1 eV. This record's values include no such further random structures.", "To scale any error here, 0.1 eV is 1.9% of this crystal's gap in HSE06. The tests and other runs of ours that the methods' notes cite mostly used earlier builds of the programs."], "on r²SCAN": ["Aligned by the mean electrostatic potential, HSE06's valence-band top lies 0.63 eV below r²SCAN's, and its conduction-band bottom 0.11 eV above r²SCAN's, whose gap is 4.48 eV with the supercell's settings. Unless it is said below, a deep level stays put while those edges move, so its depth changes by that edge's shift.", "With r²SCAN, VASP also relaxed the states that are stable or nearly so in a larger supercell, of 128 atoms whose images lie 11.8 Å apart, and corrected them likewise. That changed their energies by +0.06 eV at +1 with the hole trapped and +0.01 eV at 0. The results include those changes, while the structures and the relaxation that follows a capture are the first cell's. Any other charge takes the change of the nearest one that was repeated without a trapped carrier. Counting from the valence-band top, the first cell alone gave (+1/0) at 0.87 eV.", "At the level (+1/0) the hole is localised on a single N (one with 3 Al and 1 B neighbours). Its energy is taken from the orbital that it empties, in the distorted cell with that orbital filled, since r²SCAN would spread it out, and moves with the valence-band top from r²SCAN to HSE06.", "At a charge of 0, it has 4 N at 1.65 to 1.68 Å, where Al had 4 N at 1.89 Å. At a charge of +1 the defect has the localised hole. 72% of its orbital is on one N. The N's bond to B, of 1.68 Å, lengthens by 1.03 Å, and its 3 bonds to Al, of 1.95 Å, shorten by 0.06 Å. The N moves 0.57 Å relative to those neighbours. A bond breaks between one B and one N, which part from 1.68 to 2.71 Å.", "These energies put the crystal 2 meV per atom above its competing phases of other formulas, which is within the functional's error, so it is taken as level with them, which narrows the chemical potentials' range or fixes them.", "At a charge of +1 the defect can capture an electron from the conduction-band bottom, which frees 4.40 eV. The atoms then move, by 3.0 amu^½ Å in mass-weighted distance, and give 1.26 eV to phonons, so the emission peaks at 3.14 eV. Of that relaxation, 0.24 eV is the correction for the cell's size, mostly for the ions' polarisation beyond it. The motion and its forces are only those within the cell. By the forces that set off that motion, the phonons' mean energy is 61 meV, and so the Huang–Rhys factor is 21. That makes the band 0.65 eV wide at half its height in the cold, and 0.72 eV at 300 K. The two states' parabolas cross 2.0 eV up, which is the classical barrier to capture without light. Any error in HSE06's gap passes into these energies. Stiff modes rule the phonons' mean energy, so the Huang–Rhys factor is a lower bound. In our tests of an earlier version of this method in GaN, emission peaks were 0.15 to 0.9 eV too low, or 4 to 26% of its gap.", "These further numbers aren't settled. A state at a charge of +2 isn't counted, since this method can't put a further, loosely held hole on the same footing as the trapped first one. If it is counted, then by r²SCAN's own states, at +2, 0, −1 and −2, without the trapped one, (+2/0) lies 0.02 eV above the valence-band top.", "With the Fermi level at the valence-band top, the formation energy is 13.52 eV at a charge of −2. By these runs that charge is never stable, and in a larger cell the defect may not keep it.", "N₂ is taken as no richer than at 1000 K and 1 bar, and all else is at 0 K.", "HSE06 often makes so wide a gap too narrow, by a few tenths of an eV or, in the widest, by over 2 eV, so levels may lie further from one edge or both than is given, and one just inside the true gap may be missed. The edges' error also passes into the formation energies of charged states, and of those with a shallow or localised carrier.", "The chemical potentials rest on energies at 0 K in r²SCAN, by our DFT code, of the elements, the host and any competing phases, each relaxed within its symmetry and searched for lower magnetic states in small cells. Those phases were picked from lists of known and predicted crystals by earlier calculations and learned potentials' estimates, so one may have been missed. Unmeasured cells that seem to be only the host with a little of the guest weren't counted.", "The formation energy depends only on the difference between the two chemical potentials, and other pairs may give the same."], "on HSE06": ["Our DFT code then relaxed the perfect cell and six of the defect's structures in HSE06, on the same lattice. The perfect cell's atoms moved by up to 0.01 Å, which gained 0.01 eV, and the defect's structures were given the same moves beforehand. The valence-band top and the gap of 5.23 eV are HSE06's by our DFT code for the crystal's own cell, whose atoms were relaxed likewise, but on a k-mesh and with its symmetry kept. That hardly changed the gap.", "At each structure's end our DFT code searched for a lower electronic state, with the net spin free. The atoms were held in that search, so it can miss a state that is lower only once they have moved. For the states that count it found none more than 0.03 eV lower.", "With r²SCAN, VASP also relaxed the states that are stable or nearly so in a larger supercell, of 128 atoms whose images lie 11.8 Å apart, and corrected them likewise. That changed their energies by +0.06 eV at +1 and +0.01 eV at 0. HSE06 wasn't run in that cell, and its energies at those charges are given the same changes. Any other charge takes the change of the nearest one that was repeated without a trapped carrier. Where its own hole is spread and not trapped, that state takes the change of the one without it.", "As the Fermi level rises through the gap, the defect's charge goes from +1 to 0. (+1/0) lies 0.51 eV above the valence-band top and 4.72 eV below the conduction-band bottom. No negative state was found to be stable in the gap.", "Counting from the valence-band top, the study from r²SCAN's energies, in the same gap, has (+1/0) at 0.83 eV. That study's energy at a charge of +1 isn't plain r²SCAN's, whose self-interaction tends to spread a carrier. The trapped hole's energy is taken from its orbital, as calculated in the same structure without that carrier.", "At a charge of 0, it has 4 N at 1.65 to 1.69 Å, where Al had 4 N at 1.89 Å. At a charge of +1, with one unpaired electron and 70% of the atoms' spin on one N, it has 3 N at 1.52 Å, where Al had 4 N at 1.89 Å (of which 1 N is now 2.71 Å away), and lies 0.5 Å off the site.", "At a charge of +2 it can rearrange, but the best such structure that was found misses being stable by 0.44 eV where it comes nearest: it has 4 N at 1.59 Å, where Al had 4 N at 1.89 Å, and 2 N atoms have moved 0.7 Å towards the defect's site, and two N have formed a bond of 1.66 Å.", "The defect's own relaxation in HSE06 gained 0.02 eV at +2, 0.01 eV at +1, 0.01 eV at 0, 0.01 eV at −1 and 0.01 eV at −2. With self-interaction taken out, the study in r²SCAN traps a hole 0.83 eV from the valence-band top, at a charge of +1. Methods can differ by half an eV or more on such a carrier, even on one structure.", "At a charge of +1 the defect can capture an electron from the conduction-band bottom, which frees 4.72 eV. The atoms then move, by 3.0 amu^½ Å in mass-weighted distance, and give 1.37 eV to phonons, so the emission peaks at 3.35 eV. Of that relaxation, 0.23 eV is the correction for the cell's size, mostly for the ions' polarisation beyond it. The motion and its forces are only those within the cell. By the forces that set off that motion, the phonons' mean energy is 60 meV, and so the Huang–Rhys factor is 23. That makes the band 0.67 eV wide at half its height in the cold, and 0.74 eV at 300 K. The two states' parabolas cross 2.0 eV up, which is the classical barrier to capture without light. Any error in HSE06's gap passes into these energies. Stiff modes rule the phonons' mean energy, so the Huang–Rhys factor is a lower bound. This hybrid's light, as it's calculated here, wasn't checked against measurement.", "HSE06 often makes so wide a gap too narrow, by a few tenths of an eV or, in the widest, by over 2 eV, so levels may lie further from one edge or both than is given, and one just inside the true gap may be missed.", "The search can miss holes that are trapped on separate anions, and the hybrid was given a further start for them only where its notes say so, on one choice of atoms. So a state with several holes may lie lower than any here, by some tenths of an eV or more, which would move or add levels on the valence band's side."], "on DD-RSH-CAM": ["Our DFT code then relaxed the perfect cell and six of the defect's structures in DD-RSH-CAM, on the same lattice. The perfect cell's atoms moved by up to 0.01 Å, which gained 0.00 eV, and the defect's structures were given the same moves beforehand. The valence-band top and the gap of 5.99 eV are DD-RSH-CAM's by our DFT code for the crystal's own cell, whose atoms were relaxed likewise, but on a k-mesh and with its symmetry kept. That hardly changed the gap. DD-RSH-CAM's share of exact exchange falls from 100% at short range to 23% at long range, which is the inverse of the crystal's electronic permittivity, and is half way between at 0.3 Å.", "At each structure's end our DFT code searched for a lower electronic state, with the net spin free. The atoms were held in that search, so it can miss a state that is lower only once they have moved. For the states that count it found none more than 0.03 eV lower.", "With r²SCAN, VASP also relaxed the states that are stable or nearly so in a larger supercell, of 128 atoms whose images lie 11.8 Å apart, and corrected them likewise. That changed their energies by +0.06 eV at +1 and +0.01 eV at 0. DD-RSH-CAM wasn't run in that cell, and its energies at those charges are given the same changes. Any other charge takes the change of the nearest one that was repeated without a trapped carrier. Where its own hole is spread and not trapped, that state takes the change of the one without it.", "As the Fermi level rises through the gap, the defect's charge goes from +1 to 0. (+1/0) lies 1.32 eV above the valence-band top and 4.67 eV below the conduction-band bottom. No negative state was found to be stable in the gap (though the crossing (0/−1) lies only 0.45 eV inside the conduction band).", "Counting from the valence-band top, the study from r²SCAN's energies, in HSE06's gap of 5.2 eV, has (+1/0) at 0.83 eV. That puts (+1/0) 4.40 eV below HSE06's conduction-band bottom. That study's energy at a charge of +1 isn't plain r²SCAN's, whose self-interaction tends to spread a carrier. The trapped hole's energy is taken from its orbital, as calculated in the same structure without that carrier.", "At a charge of 0, it has 4 N at 1.65 to 1.69 Å, where Al had 4 N at 1.89 Å. At a charge of +1, with one unpaired electron and 73% of the atoms' spin on one N, it has 3 N at 1.52 Å, where Al had 4 N at 1.89 Å (of which 1 N is now 2.74 Å away), and lies 0.5 Å off the site.", "At a charge of +2 it can rearrange, but the best such structure that was found misses being stable by 0.11 eV where it comes nearest: it has 4 N at 1.59 Å, where Al had 4 N at 1.89 Å, and 2 N atoms have moved 0.7 Å towards the defect's site, and two N have formed a bond of 1.64 Å.", "The defect's own relaxation in DD-RSH-CAM gained 0.03 eV at +2, 0.02 eV at +1, 0.01 eV at 0, 0.01 eV at −1 and 0.02 eV at −2. With self-interaction taken out, the study in r²SCAN traps a hole 0.83 eV from the valence-band top, at a charge of +1. Methods can differ by half an eV or more on such a carrier, even on one structure.", "At a charge of +1 the defect can capture an electron from the conduction-band bottom, which frees 4.67 eV. The atoms then move, by 3.1 amu^½ Å in mass-weighted distance, and give 1.30 eV to phonons, so the emission peaks at 3.37 eV. Of that relaxation, 0.24 eV is the correction for the cell's size, mostly for the ions' polarisation beyond it. The motion and its forces are only those within the cell. By the forces that set off that motion, the phonons' mean energy is 63 meV, and so the Huang–Rhys factor is 21. That makes the band 0.67 eV wide at half its height in the cold, and 0.73 eV at 300 K. The two states' parabolas cross 2.2 eV up, which is the classical barrier to capture without light. Any error in DD-RSH-CAM's gap passes into these energies. Stiff modes rule the phonons' mean energy, so the Huang–Rhys factor is a lower bound. This hybrid's light, as it's calculated here, wasn't checked against measurement.", "The search can miss holes that are trapped on separate anions, and the hybrid was given a further start for them only where its notes say so, on one choice of atoms. So a state with several holes may lie lower than any here, by some tenths of an eV or more, which would move or add levels on the valence band's side."]}, "run_times": ["HSE06 single point, with a search for lower states, in our DFT code, 2 runs (64 atoms): 97 to 145 s each on 8 vCPUs (Intel Xeon).", "HSE06 relaxation, with a search for lower states, in our DFT code, 7 runs (64 atoms): 83 to 265 s each on 8 vCPUs (AMD EPYC, Intel Xeon).", "HSE06 band edges of the host in our DFT code (16 atoms): 16 s on 16 vCPUs (AMD EPYC).", "HSE06 relaxation of the host's own cell in our DFT code (16 atoms): 155 s on 8 vCPUs (Intel Xeon).", "HSE06 band edges of the host in our DFT code (16 atoms): 84 s on 8 vCPUs (Intel Xeon).", "DD-RSH-CAM single point, with a search for lower states, in our DFT code, 2 runs (64 atoms): 138 to 205 s each on 8 vCPUs (Intel Xeon).", "DD-RSH-CAM relaxation, with a search for lower states, in our DFT code, 7 runs (64 atoms): 110 to 534 s each on 8 vCPUs (AMD EPYC, Intel Xeon).", "DD-RSH-CAM band edges of the host in our DFT code (16 atoms): 28 s on 16 vCPUs (AMD EPYC).", "DD-RSH-CAM relaxation of the host's own cell in our DFT code (16 atoms): 94 s on 8 vCPUs (AMD EPYC).", "DD-RSH-CAM band edges of the host in our DFT code (16 atoms): 79 s on 8 vCPUs (AMD EPYC).", "HSE06 single point of a reference in our DFT code, 2 runs (1 to 12 atoms): 12 to 19 s each on 8 vCPUs (AMD EPYC).", "r²SCAN single point, with a search for lower states, in our DFT code, 3 runs (64 atoms): 36 to 73 s each on 8 vCPUs (AMD EPYC, Intel Xeon).", "r²SCAN single point of a reference in our DFT code, 2 runs (1 to 12 atoms): 3 s each on 8 vCPUs (AMD EPYC)."]}